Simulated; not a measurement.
{"formula": "VBi", "space_group": "Pmma", "property": "plasma frequency and Fermi velocity", "method": {"name": "r²SCAN+rVV10", "program": "The DFT code and BoltzTraP2 26.3.1", "known_error": "In our tests on 28 metals, its plasma frequencies missed the measured ones by 13% in the median and were mostly too high, most of all in the magnets Fe and FeSn, at 1.7 and 2.6 times the measured."}, "notes": ["BoltzTraP2 interpolated the bands from 196 irreducible k-points. The sums over the Fermi surface are at 300 K, without spin–orbit coupling. The plasma frequency is Drude's, unscreened. All electrons are taken to have one mean free path λ, which isn't calculated. Correlations that make electrons heavier are left out.", "These are the figures of the magnetic order that is given, and can change much with that order.", "The remaining notes are on the crystal's structure and ground state.", "r²SCAN+rVV10 can give a metal moments that are too large, or that the real one lacks, and can choose the wrong order."], "caution": "The crystal's structure or ground state is in some doubt; see the notes after the results.", "structure": {"cell": {"a": 5.473, "b": 4.239, "c": 7.902}, "sites": [["V", "2a", 0, 0, 0], ["V", "2f", 0.25, 0.5, 0.0947], ["Bi", "2e", 0.25, 0, 0.3311], ["Bi", "2f", 0.25, 0.5, 0.7514]], "relaxed_in": "r²SCAN+rVV10", "starting_structure": "a calculated one from the Open Quantum Materials Database"}, "values": {"plasma_frequency_eV": 2.63, "rms_fermi_velocity_1e5_m_per_s": 3.63, "resistivity_times_mean_free_path_1e-16_ohm_m2": 28.2, "lowest_plasma_frequency_eV": 1.61, "highest_plasma_frequency_eV": 3.14, "resistivity_times_mean_free_path_along_best_axis_1e-16_ohm_m2": 20.6, "resistivity_times_mean_free_path_along_worst_axis_1e-16_ohm_m2": 70.9, "spin_polarisation_of_current_percent": -23}, "ground_state": {"method": "r²SCAN+rVV10", "program": "dft", "energy_above_hull_meV_per_atom": 84, "magnetic_order": "ferrimagnetic", "kind_of_order_is_decided_in_this_method": false}, "notes_on_the_results": {"notes": ["The plasma frequency is 3.14 eV along b, 2.89 along a and 1.61 along c, with a root mean square of 2.63.", "The resistivity times λ is 20.6 × 10⁻¹⁶ Ω m² along b, 22.9 along a and 70.9 along c, with a harmonic mean of 28.2.", "The mean plasma frequency is 1.63 eV for the majority spin and 2.07 eV for the minority spin, which add in squares. In these sums the two spins have 0.20 and 0.26 states per eV and atom, with root-mean-square velocities of 3.38 and 3.82 × 10⁵ m/s. With one relaxation time, the current's spin polarisation is 23%, in favour of the minority spin.", "The remaining notes are on the crystal's structure and ground state.", "Another structure of this formula, one built by analogy with a form of VP, in space group Cmcm, lies 24 meV per atom below the crystal."]}, "run_times": {"this_property": ["r²SCAN+rVV10 single point with band energies, 3 runs (8 atoms, 504 k-points, spin-polarised): from 20 s (bands at 84 k-points) to 34 s (bands at 320 k-points) on 16 vCPUs (AMD EPYC), summing to 76 s.", "BoltzTraP2, band interpolation and Boltzmann transport, 2 runs (8 atoms, 12 bands): 4 s (84 irreducible k-points) and 5 s (196 irreducible k-points) on 4 vCPUs.", "Together these used 21 vCPU-minutes."]}}